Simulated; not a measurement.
{"formula": "Ca4Au9Al13", "space_group": "P-6m2", "property": "optical response and colour of a metal", "method": {"name": "r²SCAN", "program": "dft", "known_error": "In our tests on 21 metals, its reflectance near 633 nm missed the measured one by 4 percentage points in the median, but by 19 to 28 in copper, TiN and AuAl₂, and in an earlier test by 38 in VN."}, "notes": ["The spectrum is that of independent particles, without local fields or spin–orbit coupling. The free electrons' damping isn't calculated, but taken as 0.1 eV. The transitions between bands are smeared by 0.1 eV, and their lifetimes, which would smooth peaks and dips, are left out.", "A reflectance is a flat surface's at normal incidence, and the colour is that of its mirror reflection in daylight. They and ε are means over polarisations. The film is free-standing and has that mean ε, and the sunlight is AM1.5G. The sphere is far smaller than the wavelength, and a value for a range is a mean over photon energy. The dip is the lowest clear local minimum from 390 to 750 nm, and its place is only rough.", "r²SCAN puts the filled d bands of Au too high, so any transitions from them begin too low, in a true metal by some tenths of an eV.", "The lowest plasmon is taken as the first energy at which ε₁ rises through zero with an ε₂ under 2, or under 5 if that zero is sharp. The strongest peak of energy loss can lie far higher. Over 8 eV ε₁ often grazes zero, so the plasmon can be many eV wide, and another zero could have counted. Its energy hasn't been tested against measurement."], "values": {"unscreened_plasma_energy_of_free_electrons_eV": 3.93, "least_unscreened_plasma_energy_over_polarisations_eV": 2.81, "polarisation_of_plasmon_and_onset": "along c", "lowest_plasmon_eV": 13.34, "interband_onset_eV": null, "reflectance_percent": {"450 nm": 48, "550 nm": 54, "633 nm": 70, "650 nm": 71}, "permittivity_at_633_nm": {"ε1": -12, "ε2": 12}, "dip_in_reflectance": {"wavelength_nm": 450, "reflectance_percent": 48}, "interband_ε2": {"0.5 eV": 144, "0.75 eV": 78, "1 eV": 47, "1.25 eV": 31, "1.5 eV": 21, "2 eV": 11, "3 eV": 13, "5 eV": 5.0}, "plasmonic_quality_−ε1/ε2_at_633_nm": 1.0, "colour_CIELAB": {"L*": 80, "a*": 8, "b*": 8, "C*": 11}, "sunlight_absorbed_by_an_opaque_piece_percent": 31, "daylight_through_a_10_nm_film_percent": 37, "width_of_hyperbolic_range_eV": 0.0, "absorption_of_a_small_sphere_in_water_um2_per_um3": {"400 to 700 nm": 21, "700 to 1350 nm": 3.6}, "mean_interband_ε2_from_800_to_2500_nm": 57}, "structure": {"cell": {"a": 11.701, "c": 4.181}, "sites": [["Ca", "1a", 0, 0, 0], ["Ca", "3k", 0.4616, 0.5384, 0.5], ["Au", "3j", 0.2106, 0.7894, 0], ["Au", "3j", 0.5794, 0.4206, 0], ["Au", "3k", 0.8777, 0.1223, 0.5], ["Al", "1c", "1/3", "2/3", 0], ["Al", "3k", 0.1347, 0.8653, 0.5], ["Al", "3k", 0.7498, 0.2502, 0.5], ["Al", "6l", 0.3215, 0.0413, 0]], "relaxed_in": "r²SCAN", "starting_structure": "a guess, made by putting other elements into another crystal's structure, and relaxing or resizing it with learned potentials"}, "ground_state": {"method": "r²SCAN", "program": "dft", "energy_above_hull_meV_per_atom": 0, "magnetic_order": "none"}, "notes_on_the_results": {"notes": ["The free electrons' plasma energy is 3.93 eV (2.8 across c and 5.5 along c). The plasmon is given for light polarised along c, where the crystal conducts best. That polarisation's ε₁ first rises through zero at 2.25 eV, but with an ε₂ of 8.5 that is too damped to count as a plasmon. The lowest zero that is sharp, or has little loss, is the plasmon at 13.34 eV.", "Up to 8 eV, the mean ε₂ of the transitions between bands has a local peak of 13 at 3.0 eV. For light polarised along c, the ε₂ of the transitions between bands is already over 1 at 0.3 eV, the lowest energy that is looked at, so no onset is given. A clear window, in which it stays under 1 just above the plasmon, is looked for only where the plasmon lies under 5 eV.", "At 633 nm, depending on the polarisation, it reflects 71% across c and 66% along c, a contrast of 5 points.", "The absorption of a small sphere of it in water has no strong, clear peak between 0.5 and 5 eV, but rises to 107 μm² per μm³ by 5 eV. The sphere's plasmon needs ε₁ near −3.5 and a small ε₂.", "From 2.25 eV to 2.43 eV, ε₁ is negative for one polarisation and positive for another, and that is the widest of several such stretches. But to count as hyperbolic it has to be larger in size than ε₂ in both, and no such range is 0.05 eV wide. Within that stretch it comes nearest at 2.32 eV, where ε is −5.7 + 9.9i across c and 1.7 + 10i along c."]}, "run_times": {"this_property": ["r²SCAN single point with independent-particle optics (26 atoms, 176 k-points, 293 bands, k·p interpolation between the k-points): 55 s on 16 vCPUs (AMD EPYC)."]}}